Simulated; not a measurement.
{"formula": "MoSb4O12", "space_group": "I4/mmm", "property": "magnetic ground state among collinear orders", "method": {"name": "r²SCAN+U (U = 2.7 eV on Mo)", "program": "dft", "known_error": "On oxides and halides with a U in our tests, it told rightly whether a magnet has a net moment or is an antiferromagnet in 158 of 184, missed measured ordered moments by 0.3 μB on average, and gave an order to 10 of 11 that really have none. Its competing phases and elements may have used one too. Put on one zero, their energies agreed within 0.13 meV per atom in nine of ten, but about one magnetic run in fifty ended in another state."}, "notes": ["The moments are spins alone, and a site's is that within a sphere whose radius is about 0.4 of its atom's shortest bond. That holds only a third to three quarters of a 4d or 5d ion's spin.", "The values with spin–orbit coupling rest on a further run, with no atom moved and the spins started along c. All the others leave it out.", "The gap in r²SCAN+U may be too narrow, but a U on Mo or W can also open a gap in a crystal that is really a metal."], "caution": "Some of these results are doubtful; see the notes after them.", "values": {"magnetic_order": "antiferromagnetic", "kind_of_order_is_decided_in_this_method": true, "net_moment_μB_per_formula_unit": 0.0, "site_moments_μB": {"Mo": [1.33, -1.33]}, "with_spin_orbit": {"sizes_of_spin_moments_μB": {"Mo": 1.33}}, "without_it_on_the_same_k_points": {"sizes_of_spin_moments_μB": {"Mo": 1.33}}, "list_of_orders": [{"order": "the ground state's order (spins opposed in half of the Mo–Mo pairs at 6.53 Å and all at 7.27 Å)", "energy_meV_per_magnetic_atom": -3.5}, {"order": "spins opposed in all of the Mo–Mo pairs at 6.53 Å and none at 7.27 Å", "energy_meV_per_magnetic_atom": -2.9}, {"order": "spins opposed in half of the Mo–Mo pairs at 6.53 Å and none at 7.27 Å", "energy_meV_per_magnetic_atom": -1.5}, {"order": "parallel spins", "energy_meV_per_magnetic_atom": 0}]}, "structure": {"cell": {"a": 7.67, "c": 7.271}, "sites": [["Mo", "2a", 0, 0, 0], ["Sb", "8f", 0.25, 0.25, 0.25], ["O", "8h", 0.3087, 0.3087, 0], ["O", "16n", 0, 0.232, 0.1749]], "relaxed_in": "r²SCAN+U (U = 2.7 eV on Mo)", "starting_structure": "a calculated one from the Alexandria database"}, "ground_state": {"method": "r²SCAN+U", "program": "dft", "energy_above_hull_meV_per_atom": 72}, "notes_on_the_results": {"notes": ["By their coarse meshes of k-points, the list's energies can be several meV off.", "Spins are opposed in half of the Mo–Mo pairs at 6.53 Å and in all at 7.27 Å. The spins form alternating (101) layers, 5.3 Å apart. With its spins parallel, the net moment is 2.00 μB per formula unit, which counts the spin outside the spheres too.", "This is the lowest state found from five collinear starts. The list's distances and energies, per Mo, are from rougher runs with fewer k-points, on the structure relaxed from parallel spins. With the full k-points, and relaxed only where that promised a gain, this state lies 3.4 meV per Mo below parallel spins. Relaxing this order promised next to no gain, so its structure is the one to which the parallel start relaxed. The list leaves out the state without moments, which lies at +960.", "The electrons with a U may settle in several states, and this is the lowest that a search found in this cell."]}}